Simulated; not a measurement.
{"formula": "Sc6Ge2PSe3", "space_group": "C2/m", "property": "relaxed structure and formation energy", "method": {"name": "r²SCAN", "program": "dft", "known_error": "On compounds other than oxides and halides in our tests, it missed measured formation enthalpies by 0.06 eV per atom and volumes by 1.6% on average. Its competing phases and elements may have used any of our builds. Put on one zero, their energies agreed within 0.13 meV per atom in nine of ten, but about one magnetic run in fifty ended in another state."}, "notes": ["A learned potential took the relaxation's first steps, and DFT finished it. No distortion of lower symmetry was looked for, except any that an order of spins or orbitals brings, so the crystal may be unstable against one.", "The hull is built from a list of measured and predicted phases of these elements, in the same method. Most of those were relaxed by a learned potential and then loosely by DFT, which in a few left the potential's cell as it was.", "In our tests the cohesive energies of 22 transition metals missed by 0.4 eV per atom on average, and a compound carries its elements' errors in proportion.", "The states at the Fermi level are averaged over about 0.1 eV.", "A label such as Sc1 counts that element's sites, in the structure's order.", "The formation energy is relative to hcp Sc (ferromagnetic in r²SCAN, unlike the real metal; the moments lower that metal by about 40 meV per Sc atom), diamond Ge, black P (measured enthalpies usually start from red P or else from white P, which lies higher) and trigonal Se.", "Our list of phases has no other structure of this formula, so none was compared."], "values": {"formation_energy_eV_per_atom": -1.574, "energy_above_hull_meV_per_atom": 0, "cohesive_energy_eV_per_atom": 5.15, "band_gap_eV": 0.0, "states_at_fermi_level_per_eV_per_atom": 0.2, "unenhanced_sommerfeld_coefficient_mJ_per_K2_per_mol_of_atoms": 0.48, "density_g_per_cm3": 4.62, "volume_Å3_per_atom": 20.45, "magnetic_order": "none", "dimensions_of_bonding": 3, "is_polar": false, "nearest_neighbours_Å": {"Sc–P": 2.65, "Sc–Ge": 2.66, "Sc–Se": 2.77}, "neighbours": {"Sc1": "1 P at 2.65 Å, 2 Ge at 2.68 Å, 3 Se (2 at 2.78 and 1 at 2.83 Å) and 9 Sc at 3.68 to 3.88 Å", "Sc2": "3 Ge (2 at 2.69 and 1 at 2.70 Å) and 3 Se (1 at 2.77 and 2 at 2.79 Å)", "Sc3": "2 P at 2.66 Å, 1 Ge at 2.66 Å, 3 Se (1 at 2.79 and 2 at 2.82 Å) and 3 Sc (1 at 3.66 and 2 at 3.68 Å)", "Ge": "6 Sc at 2.66 to 2.70 Å [octahedron]", "P": "6 Sc (2 at 2.65 and 4 at 2.66 Å) [PSc₆ octahedron]", "Se1 and Se2": "6 Sc at 2.77 to 2.83 Å [SeSc₆ octahedron, angles 86 to 94°]"}, "shortest_distances_of_other_pairs_Å": {"Ge–Ge": 3.85}, "lowest_mixture_of_other_formulas": [{"formula": "Sc4GePSe2", "space_group": "P2/m", "share_of_atoms": 0.667, "formation_energy_eV_per_atom": -1.644, "structure_is_from": "Alexandria"}, {"formula": "Sc3GeSe2", "space_group": "Immm", "share_of_atoms": 0.25, "formation_energy_eV_per_atom": -1.603, "structure_is_from": "OQMD"}, {"formula": "ScGe", "space_group": "Cmcm", "share_of_atoms": 0.083, "formation_energy_eV_per_atom": -0.895, "structure_is_from": "the Materials Project"}], "energy_above_that_mixture_meV_per_atom": -2}, "structure": {"cell": {"a": 16.903, "b": 3.851, "c": 7.768, "beta": 103.94}, "sites": [["Sc", "4i", 0.1616, 0, 0.0906], ["Sc", "4i", 0.1688, 0, 0.5755], ["Sc", "4i", 0.4959, 0, 0.7627], ["Ge", "4i", 0.3335, 0, 0.6675], ["P", "2a", 0, 0, 0], ["Se", "2c", 0, 0, 0.5], ["Se", "4i", 0.3341, 0, 0.1656]], "relaxed_in": "r²SCAN", "before_relaxation": {"source": "a calculated one from the Alexandria database", "space_group": "C2/m", "cell": {"a": 16.921, "b": 3.857, "c": 7.783, "beta": 103.94}, "sites": [["Sc", "4i", 0.1613, 0, 0.089], ["Sc", "4i", 0.1682, 0, 0.5767], ["Sc", "4i", 0.4963, 0, 0.7633], ["Ge", "4i", 0.3333, 0, 0.6672], ["P", "2a", 0, 0, 0], ["Se", "2c", 0, 0, 0.5], ["Se", "4i", 0.3339, 0, 0.1657]]}}, "notes_on_the_results": {"notes": ["Through its 1 P and 3 Se, Sc1 shares edges with 5 Sc, and corners with 10 Sc (Sc–P/Se–Sc 87 to 180°). Through its 3 Se, Sc2 shares edges with 3 Sc, and corners with 9 Sc (Sc–Se–Sc 87 to 180°). Through its 2 P and 3 Se, Sc3 shares edges with 8 Sc, and corners with 9 Sc (Sc–P/Se–Sc 87 to 180°). That count leaves out Ge.", "No lower state came from starting with parallel spins."]}, "run_times": {"relaxation_and_ground_state": ["The learned potential PET-MAD, first guess at the structure, which DFT may not use (12 atoms): 13 s on 4 vCPUs (AMD EPYC).", "r²SCAN single point, 2 runs (12 atoms): 15 s (36 k-points, spin-polarised) and 15 s (135 k-points, light settings) on 4 vCPUs (AMD EPYC).", "r²SCAN single point, 3 runs (12 atoms): from 9 s (135 k-points, spin-polarised, light settings) to 13 s (405 k-points) on 16 vCPUs (AMD EPYC), summing to 31 s.", "r²SCAN relaxation (12 atoms, 160 k-points, 5 steps): 16 s on 16 vCPUs (AMD EPYC).", "r²SCAN single point with band energies (12 atoms, 200 k-points, bands at 282 k-points): 20 s on 16 vCPUs (AMD EPYC).", "Together these used 21 vCPU-minutes."]}}